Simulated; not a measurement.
{"formula": "Mn3CoRu2As3", "space_group": "Amm2", "property": "Bader charges", "method": {"name": "r²SCAN, with Bader's analysis of the density", "program": "our DFT code", "known_error": "In our tests on over 100 crystals, our DFT code's and VASP's mean charges of an element differed by 0.01 e in the median, and by about 0.3 e at most, in perchlorates, where our DFT code's match a calculation with all the electrons."}, "notes": ["Sites are numbered by element in the order of the structure's list, and are given only where an element's atoms differ by 0.05 e or more.", "A Bader charge is not an oxidation state: in a salt it's usually smaller, and in an alloy it also counts how the atoms share the space.", "Our own script averages the atoms' charges, and gives any maximum of the density on a bond between two like atoms of a non-metal or metalloid to those atoms.", "Electrons between the atoms, as in an electride, count as an atom's unless the density has a maximum there.", "The remaining notes are on the crystal's structure and ground state.", "r²SCAN puts the magnetic metals Cr, Fe and Co too low in energy beside many of their compounds, so one that has been made can seem unstable, most of all where that element is among its competing phases.", "r²SCAN can give a metal moments that are too large, or that the real one lacks, and can choose the wrong order.", "r²SCAN's large moments on Mn made several metals' volumes over 5% too large in our tests."], "values": {"mean_charges_e": {"Mn": 0.91, "Co": -0.02, "Ru": -0.36, "As": -0.66}, "charges_of_unlike_sites_e": {"As1": -0.48, "As2": -0.75}, "mean_basin_volumes_Å3": {"Mn": 11.0, "Co": 11.8, "Ru": 16.4, "As": 16.7}}, "structure": {"cell": {"a": 3.652, "b": 11.151, "c": 6.273}, "sites": [["Mn", "2a", 0, 0, 0], ["Mn", "4d", 0, 0.2085, 0.3958], ["Co", "2b", 0.5, 0, 0.3357], ["Ru", "4e", 0.5, 0.1275, 0.7174], ["As", "2a", 0, 0, 0.5735], ["As", "4e", 0.5, 0.1616, 0.102]], "relaxed_in": "r²SCAN", "starting_structure": "a calculated one, made by putting other elements into a structure from the Materials Project or the Crystallography Open Database and relaxing it with the learned potential PET-OMat"}, "ground_state": {"method": "r²SCAN", "program": "our DFT code", "energy_above_hull_meV_per_atom": 30, "magnetic_order": "ferromagnetic"}, "run_times": {"this_property": ["Our DFT code, r²SCAN single point with Bader charges (9 atoms, 768 k-points, spin-polarised): 63 s on 16 vCPUs (AMD EPYC)."]}}